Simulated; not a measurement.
{"formula": "Zr3Se4", "space_group": "P6_3/m", "property": "relaxed structure and formation energy", "method": {"name": "r²SCAN+rVV10", "program": "dft", "known_error": "On compounds with a large volume per atom in our tests, it missed measured formation enthalpies by 0.06 eV per atom and volumes by 1.7% on average. Its competing phases and elements may have used one too. Put on one zero, their energies agreed within 0.13 meV per atom in nine of ten, but about one magnetic run in fifty ended in another state."}, "notes": ["A learned potential took the relaxation's first steps, and DFT finished it. No distortion of lower symmetry was looked for, except any that an order of spins or orbitals brings, so the crystal may be unstable against one.", "The hull is built from a list of measured and predicted phases of these elements, in the same method. Most of those were relaxed by a learned potential and then loosely by DFT, which in a few left the potential's cell as it was.", "In our tests the cohesive energies of 22 transition metals missed by 0.4 eV per atom on average, and a compound carries its elements' errors in proportion.", "The states at the Fermi level are averaged over about 0.1 eV.", "A label such as Se1 counts that element's sites, in the structure's order.", "The formation energy is relative to ω-Zr (lower in r²SCAN+rVV10 than its usual form) and trigonal Se."], "structure": {"cell": {"a": 10.417, "c": 3.741}, "sites": [["Zr", "6h", 0.4874, 0.1305, 0.25], ["Se", "2c", "1/3", "2/3", 0.25], ["Se", "6h", 0.351, 0.2995, 0.25]], "relaxed_in": "r²SCAN+rVV10", "before_relaxation": {"source": "a guess, made by putting other elements into another crystal's structure, and relaxing or resizing it with learned potentials", "space_group": "P6_3/m", "cell": {"a": 10.503, "c": 3.768}, "sites": [["Zr", "6h", 0.488, 0.1297, 0.25], ["Se", "2c", "1/3", "2/3", 0.25], ["Se", "6h", 0.3528, 0.3025, 0.25]]}}, "values": {"formation_energy_eV_per_atom": -1.558, "energy_above_hull_meV_per_atom": 41, "cohesive_energy_eV_per_atom": 5.67, "band_gap_eV": 0.0, "states_at_fermi_level_per_eV_per_atom": 0.22, "unenhanced_sommerfeld_coefficient_mJ_per_K2_per_mol_of_atoms": 0.52, "density_g_per_cm3": 5.57, "volume_Å3_per_atom": 25.11, "magnetic_order": "none", "dimensions_of_bonding": 3, "is_polar": false, "nearest_neighbours_Å": {"Zr–Se": 2.69}, "neighbours": {"Zr": "6 Se at 2.69 to 2.76 Å and 4 Zr (2 at 3.42 and 2 at 3.47 Å) [ZrSe₆ octahedron, angles 83 to 102°]", "Se1": "6 Zr at 2.74 Å", "Se2": "4 Zr (2 at 2.69, 1 at 2.73 and 1 at 2.76 Å)"}, "lowest_mixture_of_other_formulas": [{"formula": "Zr2Se3", "space_group": "Cc", "share_of_atoms": 0.714, "formation_energy_eV_per_atom": -1.602, "structure_is_by_analogy": true}, {"formula": "ZrSe", "space_group": "P-6m2", "share_of_atoms": 0.286, "formation_energy_eV_per_atom": -1.592, "structure_is_from": "the Materials Project"}], "energy_above_that_mixture_meV_per_atom": 41}, "notes_on_the_results": {"notes": ["Learned potentials relaxed some other structures of this formula and put them higher, and DFT didn't calculate them, so one may still be lower. The nearest are in space groups C2/m and Cmmm, and are estimated to lie about 10 and 30 meV per atom higher.", "The relaxed crystal is itself among the listed phases, one built by analogy with a form of Ti₃Se₄.", "No lower state came from starting with parallel spins.", "It has no gap, as the valence and conduction bands overlap, by at least 0.49 eV."]}, "run_times": {"relaxation_and_ground_state": ["The learned potential PET-MAD, first guess at the structure, which DFT may not use (14 atoms): 11 s on 4 vCPUs (AMD EPYC).", "r²SCAN+rVV10 single point, 2 runs (14 atoms): 16 s (160 k-points, light settings) and 19 s (54 k-points, spin-polarised) on 4 vCPUs (AMD EPYC).", "r²SCAN+rVV10 single point, 3 runs (14 atoms): from 8 s to 14 s (both of those: 160 k-points, spin-polarised, light settings) on 16 vCPUs (AMD EPYC), summing to 32 s.", "r²SCAN+rVV10 relaxation, 2 runs (14 atoms): 13 s (325 k-points, 4 steps) and 15 s (160 k-points, 5 steps) on 16 vCPUs (AMD EPYC).", "r²SCAN+rVV10 single point with band energies, 3 runs (14 atoms, 176 k-points): from 11 s (bands at 32 k-points) to 23 s (bands at 279 k-points) on 16 vCPUs (AMD EPYC), summing to 53 s.", "Together these used 33 vCPU-minutes."]}}